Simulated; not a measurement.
{"formula": "KMnPuCl6", "space_group": "P-31c", "property": "orbital make-up of the electronic states", "method": {"name": "r²SCAN+U (U = 1.7 eV on Mn and 1 eV on Pu), with Löwdin's projections of the states", "program": "dft", "known_error": "We haven't tested it with a U on an f shell, and without a U another choice of orbitals often changes a share by 10 to 60% of itself, and typically moves a centre by 0.1 eV, or by 0.3 for an early metal's d and 0.7 for a metal's p."}, "notes": ["The DFT code projects the states on free atoms' orbitals, made orthogonal by Löwdin's method, and our own script averages over energy, so counts and shares are approximate.", "A shell's centre is the mean energy of the middle 80% of its filled states, over all its element's atoms, and its marks are the means around their 10% and 90% points. Its count includes its share of the bonds, so a formally empty shell has one too.", "Energies are from the valence-band top, and states are counted down to −12 eV, or −17 for K 3p, Pu 6d and Cl 3p. A shell may have gaps between its marks, so its centre is a mean and needn't be a level. Weight in a distant band can pull a mark far out, and the centre too.", "The U lowers the filled states of the shell that it acts on and raises the empty ones, so these figures depend on its size.", "In reality the 5f states of Pu are much changed by spin–orbit coupling and by correlation, which are left out, so their figures are only a rough guide.", "The shares of the highest filled and the lowest empty state are means over any states that are degenerate with them. Those within 0.3 eV can differ, since a flatter band nearby can outweigh that state.", "The rest of the states lies in shells that aren't named, such as most elements' outer s, or in no orbital, as between the atoms. Most metals' empty p shells aren't projected on, so their neighbours' counts and shares take in part of that weight.", "The d shell of Pu is wide enough to take in part of the neighbours' states, so its weight in the filled states can be too high.", "The remaining notes are on the crystal's structure and ground state.", "In our tests on five chlorides and bromides, the gap in r²SCAN with a U was up to 1.5 eV too narrow.", "With spin–orbit coupling a gap in r²SCAN+U is usually too narrow, so it needn't be nearer the real one than the gap without.", "r²SCAN+U can choose the wrong magnetic order, or give one to a crystal that really has none."], "caution": "The crystal's structure or ground state is in some doubt; see the notes after the results.", "structure": {"cell": {"a": 6.896, "c": 13.424}, "sites": [["K", "2b", 0, 0, 0], ["Mn", "2c", "1/3", "2/3", 0.25], ["Pu", "2d", "2/3", "1/3", 0.25], ["Cl", "12i", 0.02, 0.3759, 0.1398]], "relaxed_in": "r²SCAN+U (U = 1.7 eV on Mn and 1 eV on Pu)", "starting_structure": "a calculated one from the Alexandria database"}, "values": {"filled_shells": {"K 3p": {"electrons_per_atom": 6.0, "centre_eV": -12.68, "lower_mark_eV": -12.7, "upper_mark_eV": -12.6}, "Mn 3d": {"electrons_per_atom": 5.2, "centre_eV": -3.37, "lower_mark_eV": -4.4, "upper_mark_eV": -1.2}, "Pu 6d": {"electrons_per_atom": 1.7, "centre_eV": null, "lower_mark_eV": null, "upper_mark_eV": -2.4}, "Pu 5f": {"electrons_per_atom": 5.2, "centre_eV": -0.55, "lower_mark_eV": -2.2, "upper_mark_eV": 0.0}, "Cl 3p": {"electrons_per_atom": 5.5, "centre_eV": -2.78, "lower_mark_eV": -4.0, "upper_mark_eV": -1.8}}, "shares_within_0.3_eV_of_the_valence_band_top_percent": {"Pu 5f": 92, "Cl 3p": 7, "the rest": 1}, "shares_within_0.3_eV_of_the_conduction_band_bottom_percent": {"Pu 5f": 92, "Cl 3p": 6, "Mn 3d": 1, "the rest": 1}, "shares_of_the_highest_filled_state_percent": {"Pu 5f": 98, "Cl 3p": 2, "the rest": 1}, "shares_of_the_lowest_empty_state_percent": {"Pu 5f": 93, "Cl 3p": 4, "Mn 3d": 1, "Pu 6d": 1, "the rest": 1}}, "ground_state": {"method": "r²SCAN+U", "program": "dft", "energy_above_hull_meV_per_atom": 23, "magnetic_order": "antiferromagnetic"}, "notes_on_the_results": {"notes": ["Part of Pu 6d lies far down, among the s bands, which pull its lower mark down to −15.0 eV, and can pull its centre too, which comes out at −6.04 eV, so neither is given as a value.", "The highest energy at which K 3p holds most of the states is −12.62 eV, and the next band begins 8.00 eV above that.", "The remaining notes are on the crystal's structure and ground state.", "The ground state's moments on plutonium are the spins alone, without the orbital moments that spin–orbit coupling brings. The real moments on plutonium, and their order, may be quite different, or they may vanish.", "An order of the f orbitals strains the crystal by up to 0.2% and shifts atoms by up to 0.02 Å, which is averaged out in the structure that is given.", "The electrons with a U may settle in several states, and this is the lowest that a search found in this cell."]}, "run_times": {"this_property": ["r²SCAN+U single point with density of states (18 atoms, 75 k-points, 500-point k-mesh for the density of states, spin-polarised): 2.7 min on 16 vCPUs (AMD EPYC)."]}}